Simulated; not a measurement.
{"formula": "BaAuGe", "space_group": "P-6m2", "property": "Mössbauer parameters", "of": {"nucleus": "197Au"}, "method": {"name": "r²SCAN", "program": "dft", "known_error": "Those of linear gold(I) were 11 to 38% too small, and those of square-planar gold(III) up to 1.9 mm/s off, most of all where the measured one is near zero."}, "notes": ["Spin–orbit coupling is left out, which can move the gradients at and beside Au. In our tests it moved some heavy elements' by next to nothing, and Bi's in Bi₂Se₃ by over half.", "The line was fitted to shifts from −1.47 to +2.45 mm/s, so one outside that range may be further off."], "values": {"sites": {"Au": {"isomer_shift_mm_per_s": null, "quadrupole_splitting_mm_per_s": 3.15, "Vzz_1e21_V_per_m2": 29.7, "asymmetry": 0, "Vzz_axis": "along c"}}}, "structure": {"cell": {"a": 4.47, "c": 4.897}, "sites": [["Ba", "1a", 0, 0, 0], ["Au", "1d", "1/3", "2/3", 0.5], ["Ge", "1f", "2/3", "1/3", 0.5]], "relaxed_in": "r²SCAN", "starting_structure": "a calculated one from the Alexandria database"}, "ground_state": {"method": "r²SCAN", "program": "dft", "energy_above_hull_meV_per_atom": 37, "magnetic_order": "none"}, "notes_on_the_results": {"notes": ["The parameters are for atoms at rest. Velocities are for the γ ray of 77.3 keV. The splitting has the sign of eQVzz, for the ground level's tabulated quadrupole moment Q of +547 mb (Stone, IAEA, INDC(NDS)-0833, 2021).", "At Au the isomer shift comes out as +4.62 mm/s.", "By Löwdin's projections in the DFT code, Au's d orbitals hold 9.60 electrons, and dxy + dx²−y² − (dxz + dyz)/2 − dz² is −0.08, with z along the axis of Vzz. These counts move charge from anions to cations, so they compare only between sites with like neighbours, and to about 0.03 electron. A positive imbalance makes Vzz more positive, but uneven p orbitals, which aren't counted, often outweigh it.", "The isomer shift is against a source in Pt, from the density at the nucleus by a straight line that is fitted to the measured shifts of 12 sites. It misses those by nearly a fifth of their range, so the shift isn't given as a value."]}, "run_times": {"this_property": ["r²SCAN single point with electric field gradients (3 atoms, 14,375 k-points): 64 s on 4 vCPUs (Intel Xeon).", "r²SCAN single point with electric field gradients on a coarser k-mesh as a check (3 atoms, 5,508 k-points): 30 s on 4 vCPUs (Intel Xeon).", "r²SCAN single point (3 atoms, 3,150 k-points): 31 s on 4 vCPUs (Intel Xeon).", "Together these used 8.3 vCPU-minutes."]}}